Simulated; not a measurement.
{"formula": "Ag2Ga2TeS3", "space_group": "C2", "property": "point defect", "of": {"defect": "Te vacancy"}, "method": {"name": "r²SCAN supercell at one k-point, searched from several starting structures in PBEsol, corrected for its size, and set against HSE06's band edges", "program": "VASP 6.6.1, with our DFT code for the band edges and the permittivity, and pydefect 0.10.1 for the correction", "known_error": "Seven anion vacancies' levels were 0.6 eV from measured ones on average; formation energies were 0.5 eV off for Schottky and Frenkel pairs, nearly all in halides, and a like calculation of neutral oxygen vacancies was 0.8 eV off."}, "notes": ["Charges from +2 to −2 were calculated, in a supercell of 48 atoms whose images lie 10.7 Å apart. There, at one mean-value k-point, away from Γ, VASP relaxed 14 defect structures with PBEsol, and then, with r²SCAN, the best at each charge that the defect held. A relaxation stops, often at its first step in the second functional, once it is predicted to gain under 4 meV more in the first or 8 meV in the second, and that gain is counted. One that runs out of steps may have up to 50 meV left. The size correction (after Kumagai and Oba) uses a static permittivity of 9.7 to 10.4 by axis.", "Only the nearest neighbours are listed, so longer bonds may be left out.", "The remaining notes are on the crystal's structure and ground state.", "r²SCAN puts Cu's and Ag's filled d levels too high, so such a compound's gap is typically 0.6 to 1.1 eV too narrow, and can close."], "caution": "Some of these results are doubtful; see the notes after them.", "values": {"host_band_gap_eV": 1.92, "stable_charges": [2, 0, -1, -2], "transition_levels": [{"charges": "+2/0", "above_valence_band_eV": 0.76, "below_conduction_band_eV": 1.15}, {"charges": "0/-1", "above_valence_band_eV": 1.23, "below_conduction_band_eV": 0.68}, {"charges": "-1/-2", "above_valence_band_eV": 1.66, "below_conduction_band_eV": 0.26}], "formation_energy_with_fermi_level_at_valence_band_top_eV": {"+2": 0.45, "+1": 1.78, "0": 1.97, "-1": 3.2, "-2": 4.86}, "formation_energy_with_fermi_level_in_mid_gap_eV": 1.97, "growth_for_these_energies": {"favours_the_defect": "most", "chemical_potentials_from_elements_at_0_K_eV": {"Te": -0.39}, "in_equilibrium_with": ["the phases into which the crystal would decompose, in its place", "elemental Ag", "solid AgGaS₂ from the Materials Project", "solid AgGaTe₂ from the Materials Project", "solid GaS from the Materials Project"]}, "opposite_growth": {"chemical_potentials_from_elements_at_0_K_eV": {"Te": 0.0}, "in_equilibrium_with": ["the phases into which the crystal would decompose, in its place", "elemental Te"], "adds_to_formation_energy_eV": 0.39}, "unpaired_electrons": {"+2": 0, "0": 0, "-1": 1, "-2": 0}, "capture_of_a_carrier": {"charge_before": -1, "captures": "hole", "zero_phonon_line_eV": 1.23, "relaxation_energy_eV": 0.23, "mean_phonon_energy_meV": 24, "huang_rhys_factor": 9.5, "classical_barrier_to_nonradiative_capture_eV": 1.1, "emission_peak_if_radiative_eV": 1.0, "emission_width_at_300_K_eV": 0.27}}, "structure": {"cell": {"a": 12.124, "b": 5.797, "c": 6.044, "beta": 117.53}, "sites": [["Ag", "4c", 0.143, 0, 0.8735], ["Ga", "4c", 0.1292, 0.4557, 0.3928], ["Te", "2a", 0, 0.703, 0], ["S", "2b", 0, 0.2462, 0.5], ["S", "4c", 0.2492, 0.7123, 0.7033]], "relaxed_in": "r²SCAN", "starting_structure": "a calculated one, made by putting other elements into a structure from the Materials Project or the Crystallography Open Database and relaxing it with the learned potential PET-OMat"}, "ground_state": {"method": "r²SCAN", "program": "our DFT code", "energy_above_hull_meV_per_atom": 25, "magnetic_order": "none"}, "notes_on_the_results": {"notes": ["Aligned by the mean electrostatic potential, HSE06's valence-band top lies 0.41 eV below r²SCAN's, and its conduction-band bottom 0.19 eV above r²SCAN's, whose gap is 1.31 eV with the supercell's settings. These values leave out spin–orbit coupling, which narrows the ground state's gap by 0.02 eV. Unless it is said below, a deep level stays put while those edges move, so its depth changes by that edge's shift.", "The level (+2/0) takes more than one electron at once (negative U), and there the charge +1 lies 0.57 eV higher.", "At a charge of +2, its 2 nearest Ga (at first 2.59 Å away) move about 0.7 Å outwards, and its 2 nearest Ag (at first 2.79 Å away) move about 0.4 Å outwards. At a charge of 0, one Ag atom nearby moves 1.8 Å towards the site, and then has 1 S at 2.63 Å, 2 Ag at 2.70 to 3.01 Å and 2 Ga at 2.78 Å, while one other Ag atom moves 1.8 Å towards the site. At a charge of −1, with one unpaired electron and 48% of the atoms' spin on two Ga and two Ag, one Ag atom nearby moves 1.7 Å towards the site, and then has 2 Ga at 2.67 to 2.87 Å, 2 S at 2.68 to 3.14 Å and 2 Ag at 2.73 to 3.01 Å, while one other Ag atom moves 1.7 Å towards the site. At a charge of −2, one Ag atom nearby moves 1.7 Å towards the site, and then has 2 Ga at 2.60 to 2.86 Å, 2 S at 2.70 to 3.15 Å and 2 Ag at 2.75 to 3.01 Å, while one other Ag atom moves 1.7 Å towards the site.", "These energies put the crystal 25 meV per atom above its competing phases of other formulas, which is within the functional's error, so it is taken as level with them, which narrows the chemical potentials' range or fixes them.", "At a charge of −1 the defect can capture a hole from the valence-band top, which frees 1.23 eV. The atoms then move, by 4.7 amu^½ Å in mass-weighted distance, and give 0.23 eV to phonons, so the emission peaks at 1.00 eV. Of that relaxation, 0.07 eV is the correction for the cell's size, mostly for the ions' polarisation beyond it. The motion and its forces are only those within the cell. By the forces that set off that motion, the phonons' mean energy is 24 meV, and so the Huang–Rhys factor is 9.5. That makes the band 0.18 eV wide at half its height in the cold, and 0.27 eV at 300 K. The two states' parabolas cross 1.1 eV up, which is the classical barrier to capture without light. Any error in HSE06's gap passes into these energies. Stiff modes rule the phonons' mean energy, so the Huang–Rhys factor is a lower bound. In our tests in GaN, this method's emission peaks were 0.15 to 0.9 eV too low.", "That near the conduction-band bottom, and at so high a charge, (−1/−2) may not lie in the gap at all, given the error of the correction for the cell's size.", "These further numbers aren't settled. At a charge of +1 the search for a trapped electron found one that is bound by 0.68 eV, but only 24% of it lies on its leading atom. The distortion that traps the electron costs 0.41 eV, so that its light would peak at 0.82 eV."]}, "run_times": {"this_property": ["Our DFT code, r²SCAN single point (8 atoms, 60 k-points): 7 s on 4 vCPUs (Intel Xeon).", "Our DFT code, HSE06 single point with band energies (8 atoms, 75 k-points, bands at 3 k-points): 1.9 min on 16 vCPUs (Intel Xeon).", "Our DFT code, r²SCAN single point with band energies (8 atoms, 5×5×5 k-mesh, bands at 4 k-points): 16 s on 4 vCPUs (Intel Xeon).", "Our DFT code, r²SCAN DFPT Γ-point phonons, permittivity and Born charges with their ground state (8 atoms, 120 k-points, 8×8×8 k-mesh for the density and further k-points of its own for the field's response): 99 s on 16 vCPUs (AMD EPYC).", "pydefect, finite-size charge corrections, 19 runs: 1 to 3 s each on 4 vCPUs (AMD EPYC), summing to 43 s.", "Its runs, timed or not, include those on the perfect crystal, and any on an element, but not those behind its hull of competing phases."]}}